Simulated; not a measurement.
{"formula": "Ru3IrGa4", "space_group": "Pmmm", "property": "Mössbauer parameters", "of": {"nucleus": "193Ir"}, "method": {"name": "r²SCAN", "program": "dft", "known_error": "These runs use the DFT code's usual PAW data, as the ground state did."}, "notes": ["The hyperfine field rests on the calculated magnetic order, leaves out its orbital and dipolar parts, which can be as large, and isn't given as a value. It has hardly been tested at this nucleus, and may be several times off.", "Spin–orbit coupling is left out, which can move the gradients at and beside Ir. In our tests it moved some heavy elements' by next to nothing, and Bi's in Bi₂Se₃ by over half.", "The gradients are those of the magnetic state, whose order, uneven filling of the orbitals or slight distortion can give a site a gradient or an asymmetry that the structure's symmetry forbids."], "caution": "The crystal's structure or ground state is in some doubt; see the notes after the results.", "structure": {"cell": {"a": 2.999, "b": 4.25, "c": 8.5}, "sites": [["Ru", "1a", 0, 0, 0], ["Ru", "2r", 0, 0.5, 0.2518], ["Ir", "1c", 0, 0, 0.5], ["Ga", "1f", 0.5, 0.5, 0], ["Ga", "1h", 0.5, 0.5, 0.5], ["Ga", "2s", 0.5, 0, 0.2463]], "relaxed_in": "r²SCAN", "starting_structure": "a calculated one from the Alexandria database"}, "values": {"sites": {"Ir": {"isomer_shift_mm_per_s": -1.01, "quadrupole_splitting_mm_per_s": 1.31, "Vzz_1e21_V_per_m2": 8.45, "asymmetry": 0.21, "Vzz_axis": "along a", "contact_hyperfine_field_T": null}}}, "ground_state": {"method": "r²SCAN", "program": "dft", "energy_above_hull_meV_per_atom": 12, "magnetic_order": "ferromagnetic", "kind_of_order_is_decided_in_this_method": false}, "notes_on_the_results": {"notes": ["The parameters are for atoms at rest. Velocities are for the γ ray of 73 keV. The splitting has the sign of eQVzz, for the ground level's tabulated quadrupole moment Q of +751 mb (Stone, IAEA, INDC(NDS)-0833, 2021).", "At Ir the calculation gives a contact hyperfine field of −1.9 T, counted as positive along the crystal's net spin moment.", "By Löwdin's projections in the DFT code, Ir's d orbitals hold 8.13 electrons, and dxy + dx²−y² − (dxz + dyz)/2 − dz² is +0.04, with z along the axis of Vzz. These counts move charge from anions to cations, so they compare only between sites with like neighbours, and to about 0.03 electron. A positive imbalance makes Vzz more positive, but uneven p orbitals, which aren't counted, often outweigh it.", "The isomer shift is against Ir metal, from the density at the nucleus by a straight line that is fitted to the measured shifts of 7 sites. So few sites make the known error itself unsure, and five of them are complex ions, which we calculated in salts of our own choice.", "The remaining notes are on the crystal's structure and ground state.", "The magnetic order is undecided, since the lowest states are too close to rank with confidence. DFT often gives a metal weak moments that the real one lacks, so this one's may not be real."]}, "run_times": {"this_property": ["r²SCAN single point with electric field gradients (8 atoms, 3,528 k-points, spin-polarised): 2.9 min on 16 vCPUs (Intel Xeon).", "r²SCAN single point with electric field gradients on a coarser k-mesh as a check (8 atoms, 1,728 k-points, spin-polarised): 60 s on 16 vCPUs (Intel Xeon).", "r²SCAN single point (8 atoms, 768 k-points, spin-polarised): 48 s on 16 vCPUs (AMD EPYC).", "Together these used 75 vCPU-minutes."]}}